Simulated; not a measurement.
{"formula": "NiP4O11", "space_group": "P2_1/c", "property": "surface energy and band edges", "of": {"face": "(1 0 -1)", "termination": "half a plane of O, with half a plane of O at 0.35 Å, PO at 1.27 Å, P at 1.56 Å, PO at 1.74 Å, half a plane of O at 2.08 Å, 2 O at 2.32 Å, half a plane of O at 2.47 Å, 2 O at 2.59 Å, O at 2.82 Å, P at 2.97 Å, Ni at 3.22 Å, Ni at 3.83 Å, P at 4.08 Å, O at 4.22 Å, 2 O at 4.45 Å, 2 O at 4.60 Å, 2 O at 4.73 Å, 2 O at 4.97 Å, PO at 5.30 Å, P at 5.48 Å, PO at 5.78 Å, PO at 5.89 Å, P at 6.18 Å, PO at 6.36 Å, 2 O at 6.70 Å, 2 O at 6.94 Å, 2 O at 7.07 Å and 2 O at 7.21 Å beneath it as cut"}, "method": {"name": "r²SCAN+U (U = 2.4 eV on Ni) on a slab, with HSE06 for the band edges that are marked so", "program": "dft", "known_error": "Magnets with a gap are untested, and on ten faces of other crystals ionisation energies were on average 0.8 eV too low in r²SCAN and 0.4 eV off in HSE06, and up to 1.7 and 1.1 too low. No slab in those tests had a U."}, "notes": ["The cut parts groups that share a corner in the crystal, and leaves the bridging O on only one of them. Such a face may bond again in a way that wasn't found, and lie much lower.", "The slab was started in the crystal's magnetic order, and no other was tried at the face.", "The band edges are the crystal's own, and leave out the face's states in the gap.", "The moments are sizes, for each element's outermost atoms, however deep those lie. Each is within a sphere whose radius is about 0.4 of its atom's shortest bond, so a change in that bond at the face changes the value by that alone.", "The cut isn't flat, but goes round some atoms.", "The cut breaks 4.4 Ni–O (2.02 to 2.06 Å) and 2.2 P–O (1.64 Å) bonds per nm², for the two new faces together.", "With a U, the d or f electrons at a face may have several states, and no other was sought.", "The slab is bare and stoichiometric. A learned potential (PET-OMat) chose its cut and starting positions, from which r²SCAN+U relaxed it, with its middle held. A reconstruction may have been missed.", "The remaining notes are on the crystal's structure and ground state.", "In our tests on oxides of divalent Mn or Ni, the gap in r²SCAN with a U was mostly too narrow, by up to 1.8 eV.", "r²SCAN+U can choose the wrong magnetic order, or give one to a crystal that really has none."], "caution": "Some of these results are doubtful; see the notes after them.", "structure": {"cell": {"a": 9.407, "b": 8.044, "c": 13.187, "beta": 123.54}, "sites": [["Ni", "4e", 0.2473, 0.0147, 0.2806], ["P", "4e", 0.1367, 0.1131, 0.8251], ["P", "4e", 0.3153, 0.6123, 0.2552], ["P", "4e", 0.3307, 0.6256, 0.0428], ["P", "4e", 0.3307, 0.5003, 0.5729], ["O", "4e", 0.0113, 0.5799, 0.6675], ["O", "4e", 0.1504, 0.242, 0.264], ["O", "4e", 0.1702, 0.5533, 0.2693], ["O", "4e", 0.2274, 0.5412, 0.9244], ["O", "4e", 0.2465, 0.071, 0.1281], ["O", "4e", 0.2515, 0.568, 0.1209], ["O", "4e", 0.2751, 0.6793, 0.5205], ["O", "4e", 0.3075, 0.1045, 0.9643], ["O", "4e", 0.3655, 0.7135, 0.7897], ["O", "4e", 0.4675, 0.0134, 0.8374], ["O", "4e", 0.4822, 0.118, 0.3797]], "relaxed_in": "r²SCAN+U (U = 2.4 eV on Ni)", "starting_structure": "a measured one from the Crystallography Open Database", "slab": {"atoms": 192, "thickness_A": 27.7, "surface_cell": {"a": 8.04, "b": 11.19, "gamma": 90.0}}}, "values": {"surface_energy_J_per_m2": 0.82, "ionisation_energy_eV": 9.24, "electron_affinity_eV": 4.18, "ionisation_energy_hse06_eV": 9.85, "electron_affinity_hse06_eV": 3.69, "gap_at_face_eV": 3.15, "filled_surface_states_above_valence_top_eV": 0.72, "empty_surface_states_below_conduction_bottom_eV": 1.19, "tensile_surface_stress_averaged_over_directions_N_per_m": 0.3, "outer_atoms_move_out_from_slab_middle_A": {"O": 0.03}, "moment_within_spheres_of_topmost_atoms_μB": {"Ni": 1.71}, "their_moment_within_spheres_in_the_crystal_μB": {"Ni": 1.75}}, "ground_state": {"method": "r²SCAN+U", "program": "dft", "energy_above_hull_meV_per_atom": 0, "magnetic_order": "ferromagnetic", "kind_of_order_is_decided_in_this_method": false}, "notes_on_the_results": {"notes": ["The face's states suggest that broken P–O bonds are left dangling, and a face that rebonds can have a far lower energy and other band edges.", "The remaining notes are on the crystal's structure and ground state.", "The magnetic order is undecided, since the lowest states are too close to rank with confidence."]}, "run_times": {"this_property": ["The learned potential PET-OMat, first guess at the structure, which DFT may not use (64 atoms): 17 s on 4 vCPUs (Intel Xeon).", "The learned potential PET-OMat, screening and relaxations of candidate slabs, 6 runs: from 9 s (at most 96 atoms) to 23 min (at most 200 atoms, 11 faces) on 16 vCPUs, summing to 35 min.", "r²SCAN+U relaxation in a fixed cell, 6 runs (4 k-points, spin-polarised, cell with vacuum): from 2.8 min (128 atoms, 6 steps) to 6.6 min (192 atoms, 8 steps) on 16 vCPUs (Intel Xeon), summing to 33 min.", "r²SCAN+U single point, 12 runs (spin-polarised): from 32 s (64 atoms, 18 k-points) to 6.8 min (192 atoms, 6 k-points, cell with vacuum) on 16 vCPUs, summing to 32 min.", "r²SCAN+U single point with band energies, 5 runs (spin-polarised): from 21 s (64 atoms, 8 k-points, bands at 1 k-point) to 21 min (192 atoms, 6 k-points, bands at 14 k-points, cell with vacuum) on 16 vCPUs (Intel Xeon), summing to 51 min.", "HSE06 single point with band energies (64 atoms, 8 k-points, bands at 2 k-points, spin-polarised): 90 s on 32 vCPUs (Intel Xeon).", "HSE06 single point, 3 runs (128 atoms, spin-polarised, cell with vacuum): from 7.8 min (2 k-points) to 27 min (4 k-points) on 16 vCPUs (Intel Xeon), summing to 58 min.", "Together these used 56 vCPU-hours.", "These runs were for 3 cuts of its faces together."]}}